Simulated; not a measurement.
{"formula": "Dy3GaO6", "space_group": "Cmc2_1", "property": "electronic permittivity and Born charges", "method": {"name": "HSE06 perturbation theory, with the ions held, on the structure from r²SCAN", "program": "our DFT code", "known_error": "In our tests of HSE06 on 19 crystals without moments, the electronic permittivity was typically 2% from the measured one, and at worst 35% too low, but no tested crystal had 4f in the core."}, "notes": ["The indices and the reflectance, at normal incidence, hold well below the gap and above the vibrations, and the polarisability is by Clausius and Mossotti's relation. A single permittivity is a mean over directions, and the single index and the reflectance follow from the mean electronic permittivity. The principal indices are listed lowest first, and the birefringence is their spread.", "Tensors have x along a and y in the plane of a and b, and a Born tensor is that of the atom at its site's listed position, with a row for each direction of the field. An element's sites are numbered in the structure's order.", "The structure's stability wasn't tested in HSE06.", "The remaining notes are on the crystal's structure and ground state.", "Dy is calculated as trivalent, with its 4f electrons held in the core, so their moment and levels are left out. Its PAW file is pslibrary's, regenerated with an added f projector that was set by agreement with VASP.", "The gap in r²SCAN is usually too narrow, but the 4f levels that are left out, above all Pr's and Tb's, can really lie inside a wide gap, and make the real one narrower still."], "caution": "Some of these results are doubtful; see the notes after them.", "structure": {"cell": {"a": 8.828, "b": 11.065, "c": 5.399}, "sites": [["Dy", "4a", 0, 0.1023, 0], ["Dy", "8b", 0.1929, 0.3948, 0.0479], ["Ga", "4a", 0, 0.3069, 0.5787], ["O", "4a", 0, 0.284, 0.2423], ["O", "4a", 0, 0.4611, 0.7208], ["O", "8b", 0.1603, 0.0163, 0.2748], ["O", "8b", 0.158, 0.2365, 0.7567]], "relaxed_in": "r²SCAN", "starting_structure": "a measured one from the Crystallography Open Database"}, "values": {"electronic_permittivity": 3.7, "refractive_index": 1.92, "principal_refractive_indices": [1.91, 1.914, 1.945], "birefringence": 0.035, "reflectance_below_the_gap": 0.1, "electronic_polarisability_Å3_per_formula_unit": 14.9, "electronic_permittivity_tensor": [[3.66, 0, 0], [0, 3.65, 0], [0, 0, 3.78]], "born_charges_e": [{"site": "Dy1", "mean": 3.69, "tensor": [[3.62, 0, 0], [0, 3.65, -0.16], [0, -0.11, 3.8]]}, {"site": "Dy2", "mean": 3.76, "tensor": [[3.85, 0.3, 0.2], [0.21, 3.73, -0.02], [0.11, -0.06, 3.71]]}, {"site": "Ga", "mean": 2.68, "tensor": [[2.46, 0, 0], [0, 2.6, -0.11], [0, -0.01, 2.98]]}, {"site": "O1", "mean": -2.29, "tensor": [[-2.02, 0, 0], [0, -2.18, 0], [0, -0.03, -2.65]]}, {"site": "O2", "mean": -2.21, "tensor": [[-2.2, 0, 0], [0, -2.41, 0.16], [0, 0.21, -2.03]]}, {"site": "O3", "mean": -2.45, "tensor": [[-2.55, -0.07, -0.22], [-0.04, -2.15, -0.14], [-0.13, -0.11, -2.64]]}, {"site": "O4", "mean": -2.25, "tensor": [[-2.22, 0.26, 0.07], [0.32, -2.41, -0.23], [0.19, -0.23, -2.12]]}]}, "ground_state": {"method": "r²SCAN", "program": "our DFT code", "energy_above_hull_meV_per_atom": 0, "magnetic_order_without_4f_moments": "none"}, "notes_on_the_results": {"notes": ["The field's k-mesh was a little too coarse. So HSE06's response is corrected by two thirds of the change that r²SCAN shows from that mesh to a converged one, since HSE06's electronic permittivity changed by about that share in our tests. Uncorrected, the mean electronic permittivity is 3.68."]}, "run_times": {"this_property": ["Our DFT code, HSE06 single point (20 atoms, 12 k-points): 43 s on 16 vCPUs (AMD EPYC).", "Our DFT code, HSE06 DFPT permittivity and Born charges with their ground state (20 atoms, 12 k-points): 8.2 min on 16 vCPUs (AMD EPYC).", "Our DFT code, r²SCAN DFPT permittivity and Born charges with their ground state, 2 runs (20 atoms): 2.3 min (12 k-points) and 17 min (48 k-points, 96-point k-mesh for the field's response in a reduced basis) on 4 vCPUs (AMD EPYC).", "Together these used 3.7 vCPU-hours."]}}